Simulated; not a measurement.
{"formula": "C13H14N2O4", "space_group": "P2_1", "property": "electric field gradients and quadrupole couplings", "method": {"name": "r²SCAN+rVV10", "program": "dft", "known_error": "In our tests on 74 crystals, 83 quadrupole couplings of various elements lay typically 10% from the measured ones, and within 25% four times in five, though small ones can be far off."}, "notes": ["The gradients are for atoms at rest. Vzz is the tensor's principal value of largest size. A coupling is the size of eQVzz/h, for the isotope's tabulated quadrupole moment Q (Stone, IAEA, INDC(NDS)-0833, 2021). A site's number counts its element's sites in the structure's order.", "Our tests had no ²H, and no ¹⁴N in a molecule. Where water or a CH₃, NH₃ or NH₄ group turns, a measured coupling is an average, and can be far smaller.", "The remaining notes are on the crystal's structure and ground state.", "In a crystal of molecules, the gap in r²SCAN+rVV10 was typically 35 to 45% narrower than by G₀W₀ in our tests."], "caution": "Some of these results are doubtful; see the notes after them.", "values": {"sites": {"C1": {"Vzz_1e21_V_per_m2": -1.37, "asymmetry": 0.98}, "C2": {"Vzz_1e21_V_per_m2": -2.82, "asymmetry": 0.53}, "C3": {"Vzz_1e21_V_per_m2": 2.61, "asymmetry": 0.49}, "C4": {"Vzz_1e21_V_per_m2": 1.57, "asymmetry": 0.46}, "C5": {"Vzz_1e21_V_per_m2": -2.55, "asymmetry": 0.42}, "C6": {"Vzz_1e21_V_per_m2": 1.9, "asymmetry": 0.1}, "C7": {"Vzz_1e21_V_per_m2": 3.56, "asymmetry": 0.53}, "C8": {"Vzz_1e21_V_per_m2": -3.09, "asymmetry": 0.43}, "C9": {"Vzz_1e21_V_per_m2": 0.63, "asymmetry": 0.71}, "C10": {"Vzz_1e21_V_per_m2": 2.86, "asymmetry": 0.42}, "C11": {"Vzz_1e21_V_per_m2": 1.57, "asymmetry": 0.06}, "C12": {"Vzz_1e21_V_per_m2": 4.85, "asymmetry": 0.03}, "C13": {"Vzz_1e21_V_per_m2": 3.42, "asymmetry": 0.6}, "H1": {"Vzz_1e21_V_per_m2": 2.73, "asymmetry": 0.02, "isotope": "2H", "quadrupole_coupling_size_MHz": 0.189, "highest_NQR_line_MHz": 0.142}, "H2": {"Vzz_1e21_V_per_m2": 2.58, "asymmetry": 0.03, "isotope": "2H", "quadrupole_coupling_size_MHz": 0.178, "highest_NQR_line_MHz": 0.135}, "H3": {"Vzz_1e21_V_per_m2": 2.76, "asymmetry": 0.0, "isotope": "2H", "quadrupole_coupling_size_MHz": 0.191, "highest_NQR_line_MHz": 0.143}, "H4": {"Vzz_1e21_V_per_m2": 2.72, "asymmetry": 0.02, "isotope": "2H", "quadrupole_coupling_size_MHz": 0.188, "highest_NQR_line_MHz": 0.142}, "H5": {"Vzz_1e21_V_per_m2": 2.63, "asymmetry": 0.05, "isotope": "2H", "quadrupole_coupling_size_MHz": 0.182, "highest_NQR_line_MHz": 0.138}, "H6": {"Vzz_1e21_V_per_m2": 3.19, "asymmetry": 0.15, "isotope": "2H", "quadrupole_coupling_size_MHz": 0.22, "highest_NQR_line_MHz": 0.174}, "H7": {"Vzz_1e21_V_per_m2": 2.74, "asymmetry": 0.02, "isotope": "2H", "quadrupole_coupling_size_MHz": 0.189, "highest_NQR_line_MHz": 0.143}, "H8": {"Vzz_1e21_V_per_m2": 2.9, "asymmetry": 0.1, "isotope": "2H", "quadrupole_coupling_size_MHz": 0.2, "highest_NQR_line_MHz": 0.155}, "H9": {"Vzz_1e21_V_per_m2": 2.83, "asymmetry": 0.08, "isotope": "2H", "quadrupole_coupling_size_MHz": 0.195, "highest_NQR_line_MHz": 0.151}, "H10": {"Vzz_1e21_V_per_m2": 2.6, "asymmetry": 0.09, "isotope": "2H", "quadrupole_coupling_size_MHz": 0.18, "highest_NQR_line_MHz": 0.139}, "H11": {"Vzz_1e21_V_per_m2": 3.22, "asymmetry": 0.19, "isotope": "2H", "quadrupole_coupling_size_MHz": 0.222, "highest_NQR_line_MHz": 0.177}, "H12": {"Vzz_1e21_V_per_m2": 2.71, "asymmetry": 0.04, "isotope": "2H", "quadrupole_coupling_size_MHz": 0.187, "highest_NQR_line_MHz": 0.142}, "H13": {"Vzz_1e21_V_per_m2": 2.68, "asymmetry": 0.09, "isotope": "2H", "quadrupole_coupling_size_MHz": 0.185, "highest_NQR_line_MHz": 0.143}, "H14": {"Vzz_1e21_V_per_m2": 2.85, "asymmetry": 0.1, "isotope": "2H", "quadrupole_coupling_size_MHz": 0.197, "highest_NQR_line_MHz": 0.153}, "O1": {"Vzz_1e21_V_per_m2": 17.4, "asymmetry": 0.72, "isotope": "17O", "quadrupole_coupling_size_MHz": 10.8, "highest_NQR_line_MHz": 2.98}, "O2": {"Vzz_1e21_V_per_m2": -14.9, "asymmetry": 0.32, "isotope": "17O", "quadrupole_coupling_size_MHz": 9.24, "highest_NQR_line_MHz": 2.72}, "O3": {"Vzz_1e21_V_per_m2": 14.9, "asymmetry": 0.83, "isotope": "17O", "quadrupole_coupling_size_MHz": 9.22, "highest_NQR_line_MHz": 2.51}, "O4": {"Vzz_1e21_V_per_m2": -13.7, "asymmetry": 0.34, "isotope": "17O", "quadrupole_coupling_size_MHz": 8.5, "highest_NQR_line_MHz": 2.49}, "N1": {"Vzz_1e21_V_per_m2": -8.95, "asymmetry": 0.18, "Vzz_axis": "at 89° to its shortest bond (to C)", "isotope": "14N", "quadrupole_coupling_size_MHz": 4.43, "highest_NQR_line_MHz": 3.52}, "N2": {"Vzz_1e21_V_per_m2": -7.22, "asymmetry": 0.28, "Vzz_axis": "at 85° to the line to its nearest atom, an H", "isotope": "14N", "quadrupole_coupling_size_MHz": 3.57, "highest_NQR_line_MHz": 2.92}}}, "structure": {"cell": {"a": 6.314, "b": 9.141, "c": 10.135, "beta": 103.3}, "sites": [["C", "2a", 0.0026, 0, 0.0506], ["C", "2a", 0.0229, 0.856, 0.6695], ["C", "2a", 0.0362, 0.8684, 0.1467], ["C", "2a", 0.0794, 0.1172, 0.6995], ["C", "2a", 0.1415, 0.6405, 0.3559], ["C", "2a", 0.1587, 0.9741, 0.7142], ["C", "2a", 0.1915, 0.8958, 0.2838], ["C", "2a", 0.1983, 0.3815, 0.3896], ["C", "2a", 0.2285, 0.4776, 0.0355], ["C", "2a", 0.2309, 0.2448, 0.7347], ["C", "2a", 0.2795, 0.5226, 0.4014], ["C", "2a", 0.3041, 0.6815, 0.7403], ["C", "2a", 0.3409, 0.3873, 0.9464], ["H", "2a", 0.0124, 0.0996, 0.1113], ["H", "2a", 0.1059, 0.7755, 0.1021], ["H", "2a", 0.1276, 1.004, -0.0073], ["H", "2a", 0.2293, 0.4152, 0.128], ["H", "2a", 0.2176, 0.314, 0.6447], ["H", "2a", 0.2771, 0.1756, 0.3916], ["H", "2a", 0.3185, 0.5788, 0.0654], ["H", "2a", 0.3288, 0.9562, 0.7613], ["H", "2a", 0.3241, 0.5647, 0.7286], ["H", "2a", 0.3388, 0.7123, 0.8474], ["H", "2a", 0.3623, 0.7968, 0.451], ["H", "2a", 0.3997, 0.2088, 0.7664], ["H", "2a", 0.4155, 0.7388, 0.6903], ["H", "2a", 0.4509, 0.5399, 0.4461], ["O", "2a", 0.0832, 0.7137, 0.6756], ["O", "2a", 0.2894, 0.0125, 0.3113], ["O", "2a", 0.3343, 0.2684, 0.4354], ["O", "2a", 0.4632, 0.8647, 0.0379], ["N", "2a", 0.185, 0.333, 0.8434], ["N", "2a", 0.2308, 0.7827, 0.3723]], "relaxed_in": "r²SCAN+rVV10", "starting_structure": "a measured one from the Crystallography Open Database"}, "ground_state": {"method": "r²SCAN+rVV10", "program": "dft", "energy_above_hull_meV_per_atom": 193, "magnetic_order": "none"}, "notes_on_the_results": {"notes": ["By Löwdin's projections, N1's p orbital along the axis of Vzz holds 1.59 electrons, and the two across it 1.17 each on average; N2's p orbital along the axis of Vzz holds 1.59 electrons, and the two across it 1.24 each on average. These counts move charge from anions to cations, so they compare only between sites with like neighbours, and to about 0.03 electron. In our tests such counts followed large changes of a gradient, but not always those of about 10%.", "Where the asymmetry is near 1, Vzz's sign and axis say little."]}, "run_times": {"this_property": ["r²SCAN+rVV10 single point with electric field gradients (66 atoms, 72 k-points): 35 s on 16 vCPUs (Intel Xeon).", "r²SCAN+rVV10 single point (66 atoms, 72 k-points): 87 s on 16 vCPUs (Intel Xeon).", "Together these used 33 vCPU-minutes."]}}